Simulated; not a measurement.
{"formula": "La4Rh2Sn", "space_group": "Cc", "property": "electric field gradients and quadrupole couplings", "method": {"name": "r²SCAN", "program": "dft", "known_error": "In our tests on 74 crystals, 83 quadrupole couplings of various elements lay typically 10% from the measured ones, and within 25% four times in five, though small ones can be far off."}, "notes": ["The gradients are for atoms at rest. Vzz is the tensor's principal value of largest size. A coupling is the size of eQVzz/h, for the isotope's tabulated quadrupole moment Q (Stone, IAEA, INDC(NDS)-0833, 2021). A site's number counts its element's sites in the structure's order.", "Spin–orbit coupling is left out, which can move the gradients at and beside Sn. In our tests it moved some heavy elements' by next to nothing, and Bi's in Bi₂Se₃ by over half."], "caution": "Some of these results are doubtful; see the notes after them.", "values": {"sites": {"La1": {"Vzz_1e21_V_per_m2": -4.86, "asymmetry": 0.58, "Vzz_axis": "at 80° to its shortest bond (to Rh)", "isotope": "139La", "quadrupole_coupling_size_MHz": 24.2, "highest_NQR_line_MHz": 5.0}, "La2": {"Vzz_1e21_V_per_m2": -5.55, "asymmetry": 0.26, "Vzz_axis": "at 83° to its shortest bond (to Rh)", "isotope": "139La", "quadrupole_coupling_size_MHz": 27.7, "highest_NQR_line_MHz": 5.89}, "La3": {"Vzz_1e21_V_per_m2": -10.1, "asymmetry": 0.32, "Vzz_axis": "at 71° to its shortest bond (to Rh)", "isotope": "139La", "quadrupole_coupling_size_MHz": 50.3, "highest_NQR_line_MHz": 10.7}, "La4": {"Vzz_1e21_V_per_m2": -9.19, "asymmetry": 0.7, "Vzz_axis": "at 73° to its shortest bond (to Rh)", "isotope": "139La", "quadrupole_coupling_size_MHz": 45.8, "highest_NQR_line_MHz": 9.3}, "Rh1": {"Vzz_1e21_V_per_m2": 19.0, "asymmetry": 0.8}, "Rh2": {"Vzz_1e21_V_per_m2": -9.41, "asymmetry": 0.88}, "Sn": {"Vzz_1e21_V_per_m2": -9.62, "asymmetry": 0.65}}}, "structure": {"cell": {"a": 8.785, "b": 15.785, "c": 7.2, "beta": 127.07}, "sites": [["La", "4a", 0, 0.0208, 0], ["La", "4a", 0.0133, 0.4223, 0.3637], ["La", "4a", 0.0699, 0.2154, 0.6446], ["La", "4a", 0.2563, 0.2169, 0.2972], ["Rh", "4a", 0.3067, 0.093, 0.0197], ["Rh", "4a", 0.4096, 0.336, 0.7038], ["Sn", "4a", 0.1603, 0.3871, 0.9664]], "relaxed_in": "r²SCAN", "starting_structure": "a calculated one from the Alexandria database"}, "ground_state": {"method": "r²SCAN", "program": "dft", "energy_above_hull_meV_per_atom": 64, "magnetic_order": "none"}, "notes_on_the_results": {"notes": ["At Rh1, Rh2 and Sn, a coarser mesh of k-points may change the gradient by up to a quarter, or by 0.04 × 10²¹ V/m² where it is small.", "Where the asymmetry is near 1, Vzz's sign and axis say little."]}, "run_times": {"this_property": ["r²SCAN single point with electric field gradients, 2 runs (14 atoms): 21 s (245 k-points) and 1.7 min (504 k-points) on 16 vCPUs."]}}